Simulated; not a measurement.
{"formula": "Na3AgS2", "space_group": "Ibam", "property": "orbital make-up of the electronic states", "method": {"name": "r²SCAN, with Löwdin's projections of the states", "program": "our DFT code", "known_error": "In our tests on 61 crystals, our DFT code and VASP agreed within 0.05 eV on a centre and 1 point on a share nine times in ten, but another choice of orbitals often changes a share by 10 to 60% of itself, and typically moves a centre by 0.1 eV, or by 0.3 for an early metal's d and 0.7 for a metal's p."}, "notes": ["Our DFT code projects the states on free atoms' orbitals, made orthogonal by Löwdin's method, and our own script averages over energy, so counts and shares are approximate.", "A shell's centre is the mean energy of the middle 80% of its filled states, over all its element's atoms, and its marks are the means around their 10% and 90% points. Its count includes its share of the bonds, so a formally empty shell has one too.", "Energies are from the valence-band top, and states are counted down to −12 eV, or −17 for S 3p. A shell may have gaps between its marks, so its centre is a mean and needn't be a level. Weight in a distant band can pull a mark far out, and the centre too.", "The shares of the highest filled and the lowest empty state are means over any states that are degenerate with them. Those within 0.3 eV can differ, since a flatter band nearby can outweigh that state.", "The remaining notes are on the crystal's structure and ground state.", "r²SCAN puts Cu's and Ag's filled d levels too high, so such a compound's gap is typically 0.6 to 1.1 eV too narrow, and can close."], "caution": "Some of these results are doubtful; see the notes after them.", "values": {"filled_shells": {"Ag 4d": {"electrons_per_atom": 9.8, "centre_eV": -2.93, "lower_mark_eV": -3.7, "upper_mark_eV": -1.4}, "S 3p": {"electrons_per_atom": 5.3, "centre_eV": -1.13, "lower_mark_eV": -3.1, "upper_mark_eV": -0.3}}, "shares_within_0.3_eV_of_the_valence_band_top_percent": {"S 3p": 77, "Ag 4d": 17, "the rest": 6}, "shares_within_0.3_eV_of_the_conduction_band_bottom_percent": {"S 3p": 14, "Ag 4d": 7, "the rest": 79}, "shares_of_the_highest_filled_state_percent": {"S 3p": 71, "Ag 4d": 20, "the rest": 9}, "shares_of_the_lowest_empty_state_percent": {"S 3p": 10, "Ag 4d": 9, "the rest": 82}}, "structure": {"cell": {"a": 6.4, "b": 12.566, "c": 6.876}, "sites": [["Na", "4a", 0, 0, 0.25], ["Na", "8g", 0, 0.2665, 0.25], ["Ag", "4d", 0.5, 0, 0], ["S", "8j", 0.2302, 0.1313, 0]], "relaxed_in": "r²SCAN", "starting_structure": "a measured one from the Crystallography Open Database"}, "ground_state": {"method": "r²SCAN", "program": "our DFT code", "energy_above_hull_meV_per_atom": 0, "magnetic_order": "none"}, "notes_on_the_results": {"notes": ["The rest of the states lies in shells that aren't named, such as most elements' outer s, or in no orbital, as between the atoms. At the conduction-band bottom it is so large that the named shells are a poor description. Most metals' empty p shells aren't projected on, so their neighbours' counts and shares take in part of that weight.", "The remaining notes are on the crystal's structure and ground state.", "Learned potentials relaxed some other structures of this formula and put them higher, and DFT didn't calculate them, so one may still be lower."]}, "run_times": {"this_property": ["Our DFT code, r²SCAN single point with density of states (12 atoms, 5×5×5 k-mesh, 10×10×10 k-mesh for the density of states): 26 s on 16 vCPUs (AMD EPYC)."]}}